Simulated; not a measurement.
{"formula": "ZnMnAl4Se8", "space_group": "P-4", "property": "surface energy and band edges", "of": {"face": "(1 0 1)", "terminations": ["ZnMn, with 2 Se at 0.65 Å beneath it as cut", "2 Se, with 2 Al at 0.66 Å beneath it as cut"]}, "method": {"name": "r²SCAN+rVV10 on a slab", "program": "dft"}, "notes": ["The cut breaks 2.9 Al–Se (2.40 Å), 2.9 Mn–Se (2.52 Å) and 2.9 Zn–Se (2.47 Å) bonds per nm², for the two new faces together.", "The slab's two sides differ, so its energy and stress are their means, and any pair of numbers is in the order of the terminations.", "The slab is bare and stoichiometric. A learned potential (PET-OMat) chose its cut.", "The remaining notes are on the crystal's structure and ground state.", "Without a U, the gap in r²SCAN+rVV10 of a compound with moments on an open d shell can be several times too narrow.", "r²SCAN+rVV10 can choose the wrong magnetic order, or give one to a crystal that really has none."], "caution": "Some of these results are doubtful; see the notes after them.", "structure": {"cell": {"a": 5.595, "c": 10.819}, "sites": [["Zn", "1a", 0, 0, 0], ["Mn", "1d", 0.5, 0.5, 0.5], ["Al", "1b", 0, 0, 0.5], ["Al", "1c", 0.5, 0.5, 0], ["Al", "2g", 0, 0.5, 0.2479], ["Se", "4h", 0.2334, 0.2468, 0.6348], ["Se", "4h", 0.2481, 0.7372, 0.8689]], "relaxed_in": "r²SCAN+rVV10", "starting_structure": "a calculated one, made by putting other elements into a structure from the Materials Project or the Crystallography Open Database and relaxing it with the learned potential PET-OMat", "slab": {"atoms": 84, "thickness_A": 29.8, "surface_cell": {"a": 5.6, "b": 12.18, "gamma": 90.0}}}, "values": {"mean_surface_energy_J_per_m2": null, "ionisation_energy_eV": null, "electron_affinity_eV": null}, "ground_state": {"method": "r²SCAN+rVV10", "program": "dft", "energy_above_hull_meV_per_atom": 1, "magnetic_order": "antiferromagnetic"}, "notes_on_the_results": {"notes": ["As cut, the slab has an electric field inside, from a polar cut or from charge that passes between its sides, and it wasn't relaxed. Another termination of this face needn't have one. Such a field tilts a slab's levels, and makes its energy depend on its thickness. So its figures are unreliable, and none is given as a value."], "on_the_method": {"known_error": "None applies, since it gives no value."}}, "run_times": {"this_property": ["The learned potential PET-OMat, first guess at the structure, which DFT may not use (28 atoms): 8 s on 4 vCPUs (Intel Xeon).", "The learned potential PET-OMat, screening and relaxations of candidate slabs, 5 runs: from 70 s (at most 96 atoms, 1 face) to 6.1 min (at most 167 atoms, 5 faces) on 16 vCPUs, summing to 14 min.", "r²SCAN+rVV10 single point, 24 runs (spin-polarised): from 15 s (28 atoms, 20 k-points) to 31 min (84 atoms, 50 k-points, cell with vacuum) on 16 vCPUs (AMD EPYC), summing to 96 min.", "r²SCAN+rVV10 single point (140 atoms, 25 k-points, spin-polarised, cell with vacuum): 19 min on 32 vCPUs (Intel Xeon).", "r²SCAN+rVV10 relaxation in a fixed cell, 6 runs (4 k-points, spin-polarised, cell with vacuum): from 66 s (56 atoms, 5 steps) to 8.6 min (140 atoms, 10 steps) on 16 vCPUs (AMD EPYC), summing to 21 min.", "r²SCAN+rVV10 single point with band energies, 4 runs (spin-polarised): from 12 s (28 atoms, 12 k-points, bands at 1 k-point) to 12 min (140 atoms, 4 k-points, bands at 14 k-points, cell with vacuum) on 16 vCPUs (AMD EPYC), summing to 26 min.", "HSE06 single point with band energies (28 atoms, 12 k-points, bands at 4 k-points, spin-polarised): 91 s on 32 vCPUs (AMD EPYC).", "HSE06 single point, 3 runs (spin-polarised, cell with vacuum): from 3.5 min (84 atoms, 1 k-point) to 6.9 min (56 atoms, 4 k-points) on 16 vCPUs (AMD EPYC), summing to 14 min.", "Together these used 57 vCPU-hours.", "These runs were for 6 cuts of its faces together."]}}